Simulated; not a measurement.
{"formula": "Cr2FePt9", "space_group": "P4/mmm", "property": "relaxed structure and formation energy", "method": {"name": "r²SCAN", "program": "our DFT code", "known_error": "On magnetic metals in our tests, it missed measured formation enthalpies by 0.08 eV per atom and volumes by 2% on average. Its competing phases and elements may have used any of our builds. Put on one zero, their energies agreed within 0.13 meV per atom in nine of ten, but about one magnetic run in fifty ended in another state."}, "notes": ["A learned potential took the relaxation's first steps, and DFT finished it. No distortion of lower symmetry was looked for, except any that an order of spins or orbitals brings, so the crystal may be unstable against one.", "The values with spin–orbit coupling rest on a further run, with no atom moved and the spins started along c. All the others leave it out. In our tests on six compounds, our DFT code and VASP differed by 0.01 eV per atom on average in the coupling's effect on the formation energy.", "The hull is built from a list of measured and predicted phases of these elements, in the same method. Most of those were relaxed by a learned potential and then loosely by DFT, which in a few left the potential's cell as it was.", "In our tests the cohesive energies of 22 transition metals missed by 0.4 eV per atom on average, and a compound carries its elements' errors in proportion.", "The states at the Fermi level are averaged over about 0.1 eV.", "A label such as Pt1 counts that element's sites, in the structure's order.", "The formation energy is relative to antiferromagnetic bcc Cr, ferromagnetic bcc Fe and fcc Pt.", "Our list of phases has no other structure of this formula, so none was compared.", "r²SCAN puts the magnetic metals Cr, Fe and Co too low in energy beside many of their compounds, so one that has been made can seem unstable, most of all where that element is among its competing phases. In our tests, the formation energies of CoSb, Co₂P, Zr₂Co, HfCo₂, FeGe, FeSi and Cr₃Si lay about 0.1 to 0.2 eV per atom above measured ones, but those of Pt's alloys with Cr or Fe (CrPt₃, FePt, FePt₃ and Fe₃Pt) lay about as far below.", "r²SCAN can give a metal moments that are too large, or that the real one lacks, and can choose the wrong order."], "values": {"formation_energy_eV_per_atom": -0.323, "energy_above_hull_meV_per_atom": 0, "cohesive_energy_eV_per_atom": 5.55, "band_gap_eV": 0.0, "states_at_fermi_level_per_eV_per_atom": 1.03, "unenhanced_sommerfeld_coefficient_mJ_per_K2_per_mol_of_atoms": 2.42, "density_g_per_cm3": 17.95, "volume_Å3_per_atom": 14.77, "magnetic_order": "ferromagnetic", "kind_of_order_is_decided_in_this_method": true, "net_moment_μB_per_formula_unit": 11.27, "formation_energy_with_spin_orbit_eV_per_atom": -0.308, "band_gap_with_spin_orbit_eV": 0.0, "states_at_fermi_level_with_spin_orbit_per_eV_per_atom": 1.02, "dimensions_of_bonding": 3, "is_polar": false, "nearest_neighbours_Å": {"Cr–Pt": 2.73, "Fe–Pt": 2.74, "Pt–Pt": 2.74}, "neighbours": {"Cr": "12 Pt (4 at 2.73, 4 at 2.75 and 4 at 2.79 Å) [cuboctahedron]", "Fe": "12 Pt (8 at 2.74 and 4 at 2.75 Å) [cuboctahedron]", "Pt1": "8 Pt at 2.74 Å and 4 Fe at 2.75 Å [cuboctahedron]", "Pt2": "4 Cr at 2.73 Å and 8 Pt (4 at 2.75 and 4 at 2.76 Å) [cuboctahedron]", "Pt3": "4 Cr at 2.75 Å and 8 Pt at 2.76 Å [cuboctahedron]", "Pt4": "2 Fe at 2.74 Å, 8 Pt (2 at 2.74, 4 at 2.75 and 2 at 2.76 Å) and 2 Cr at 2.79 Å [cuboctahedron]"}, "shortest_distances_of_other_pairs_Å": {"Cr–Cr": 3.84, "Fe–Fe": 3.89, "Cr–Fe": 3.93}, "lowest_mixture_of_other_formulas": [{"formula": "Cr3FePt12", "space_group": "P4/mmm", "share_of_atoms": 0.889, "formation_energy_eV_per_atom": -0.326, "structure_is_from": "Alexandria"}, {"formula": "FePt3", "space_group": "Pm-3m", "share_of_atoms": 0.111, "formation_energy_eV_per_atom": -0.297, "structure_is_from": "the Materials Project"}], "energy_above_that_mixture_meV_per_atom": -1}, "structure": {"cell": {"a": 3.893, "c": 11.693}, "sites": [["Cr", "2g", 0, 0, 0.3358], ["Fe", "1a", 0, 0, 0], ["Pt", "1c", 0.5, 0.5, 0], ["Pt", "2e", 0, 0.5, 0.5], ["Pt", "2h", 0.5, 0.5, 0.3321], ["Pt", "4i", 0, 0.5, 0.1646]], "relaxed_in": "r²SCAN", "before_relaxation": {"source": "a calculated one from the Alexandria database", "space_group": "P4/mmm", "cell": {"a": 3.916, "c": 11.773}, "sites": [["Cr", "2g", 0, 0, 0.3356], ["Fe", "1a", 0, 0, 0], ["Pt", "1c", 0.5, 0.5, 0], ["Pt", "2e", 0, 0.5, 0.5], ["Pt", "2h", 0.5, 0.5, 0.3325], ["Pt", "4i", 0, 0.5, 0.1656]]}}, "notes_on_the_results": {"notes": ["The relaxed crystal is itself among the listed phases, one from Alexandria."]}, "run_times": {"relaxation_and_ground_state": ["The learned potential PET-OMat, first guess at the structure, which DFT may not use (12 atoms): 10 s on 4 vCPUs (AMD EPYC).", "Our DFT code, r²SCAN single point, 8 runs (12 atoms, spin-polarised): from 15 s (50 k-points) to 24 s (256 k-points, light settings) on 4 vCPUs (Intel Xeon), summing to 2.8 min.", "Our DFT code, r²SCAN single point, 17 runs (spin-polarised): from 9 s (24 atoms, 98 k-points, light settings) to 4.2 min (48 atoms, 196 k-points) on 16 vCPUs, summing to 11 min.", "Our DFT code, r²SCAN relaxation, 5 runs (spin-polarised): from 9 s (12 atoms, 200 k-points, 5 steps) to 3.3 min (48 atoms, 98 k-points, 4 steps) on 16 vCPUs, summing to 4.2 min.", "Our DFT code, r²SCAN single point with band energies (12 atoms, 784 k-points, bands at 126 k-points, spin-polarised): 41 s on 16 vCPUs (Intel Xeon).", "Our DFT code, r²SCAN single point with density of states (12 atoms, 128 k-points, 1,024-point k-mesh for the density of states, spin-polarised): 24 s on 16 vCPUs (Intel Xeon).", "Our DFT code, r²SCAN+SOC single point with density of states (12 atoms, 128 k-points, 1,024-point k-mesh for the density of states): 74 s on 16 vCPUs (Intel Xeon).", "Together these used 4.8 vCPU-hours."]}}